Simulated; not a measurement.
{"material": "amorphous Ge₃₃Sb₂₀Se₄₇", "nominal_atomic_percent": {"Ge": 33.0, "Sb": 20.0, "Se": 47.0}, "how_its_cells_were_made": "A learned potential (a NEP) cooled 6 melts of about 100 atoms (starting temperature 1200 K) at 0.7 K/ps, under 0.3 GPa, and another, PET-MAD, annealed them. VASP, in r²SCAN+rVV10 without spin, then relaxed each glass's atoms and volume at 0 K. The melts were cooled under a load, which was chosen to bring six trial glasses near their measured densities. So fast a quench leaves more disorder than a real glass has, and the composition may really crystallise or unmix.", "cell": "Number 3 of 6. One cell's values scatter about the glass's.", "atoms_in_the_cell": {"Ge": 33, "Sb": 20, "Se": 47}, "structure": {"method": "A learned potential's quench, last relaxed in r²SCAN+rVV10 by our DFT code.", "cubic_cell_side_angstrom": 14.192, "positions_angstrom": {"Ge": [[3.54, 1.45, 14.01], [6.61, 5.02, 4.56], [12.09, 3.85, 13.13], [13.95, 3.55, 0.62], [7.9, 10.61, 3.65], [7.27, 4.91, 11.6], [1.54, 4.56, 4.5], [10.01, 9.79, 6.4], [7.81, 3.02, 7.97], [11.31, 11.48, 14.11], [0.25, 1.6, 11.46], [7.56, 13.79, 9.65], [13.66, 7.22, 10.31], [7.19, 12.49, 12.69], [1.4, 6.94, 4.95], [14.03, 10.48, 12.69], [3.97, 7.27, 12.82], [3.73, 7.77, 5.07], [4.69, 7.96, 10.53], [9.31, 13.93, 7.91], [12.5, 12.2, 7.11], [9.37, 12.27, 6.12], [6.56, 6.91, 7.64], [3.48, 11.54, 5.46], [6.22, 9.21, 13.39], [1.43, 12.54, 12.9], [10.22, 10.56, 2.51], [9.12, 6.49, 10.82], [9.09, 3.81, 2.41], [5.11, 12.35, 11.21], [12.1, 5.9, 11.67], [1.53, 5.26, 1.09], [13.35, 4.37, 3.87]], "Sb": [[3.12, 8.65, 8.39], [5.08, 9.67, 6.53], [3.65, 9.62, 14.05], [0.9, 5.85, 8.44], [2.06, 13.77, 8.76], [3.52, 4.41, 2.7], [4.45, 12.14, 3.05], [1.41, 0.49, 5.05], [10.87, 7.45, 7.77], [13.57, 3.42, 7.79], [13.88, 11.66, 2.37], [6.3, 1.48, 2.8], [1.94, 2.95, 6.5], [9.55, 0.88, 0.16], [6.19, 1.69, 10.75], [9.49, 3.76, 13.84], [0.97, 7.61, 2.38], [1.25, 10.89, 8.4], [2.3, 5.23, 12.69], [10.41, 7.19, 3.86]], "Se": [[6.55, 9.39, 11.05], [12.96, 13.28, 0.63], [8.74, 8.16, 9.11], [5.91, 12.17, 8.95], [14.07, 7.52, 6.68], [6.77, 3.61, 1.44], [10.47, 7.36, 12.61], [7.32, 12.56, 4.95], [3.37, 1.79, 2.38], [4.28, 3.68, 13.21], [0.97, 1.63, 13.8], [9.0, 12.65, 11.2], [8.15, 5.12, 6.83], [12.54, 6.21, 2.48], [14.02, 0.05, 7.12], [5.79, 9.89, 2.77], [6.2, 6.85, 13.81], [11.35, 13.48, 8.98], [11.96, 11.0, 11.76], [5.57, 5.81, 9.72], [3.66, 13.84, 6.19], [7.9, 10.71, 14.15], [0.91, 8.46, 11.77], [12.12, 2.0, 11.63], [11.32, 13.12, 5.06], [1.53, 2.85, 10.03], [2.23, 12.22, 1.65], [8.13, 8.75, 5.26], [8.62, 3.04, 10.21], [9.6, 8.28, 1.68], [9.26, 1.28, 2.73], [9.36, 1.79, 6.69], [12.38, 8.92, 9.26], [5.96, 2.71, 5.02], [4.66, 5.74, 6.05], [11.59, 9.52, 4.48], [1.23, 10.86, 5.78], [7.0, 0.4, 13.82], [0.22, 13.46, 10.79], [3.88, 0.18, 11.08], [11.97, 4.14, 5.74], [10.9, 5.21, 9.66], [5.58, 2.27, 8.25], [3.21, 10.93, 11.71], [12.97, 2.43, 2.48], [3.7, 7.6, 2.61], [13.09, 9.74, 0.68]]}}, "density": {"method": "The volume that VASP's r²SCAN+rVV10 gave after the learned potential's quench.", "known_error": "It was about 4% under the measured density in 32 chalcogenide glasses and films.", "g_per_cm3": 4.96}, "thermal_conductivity": {"method": "Calculated by the harmonic theory of Allen and Feldman, in r²SCAN+rVV10 without spin, by our plane-wave PAW DFT code. That relaxed the cell's atoms again at its volume, to 0.003 eV/Å, and found its force constants by perturbation theory, at 300 eV and Γ. They were interpolated to 4×4×4 wavevectors, with the long-ranged forces of the Born charges. A mode's diffusivity sums its couplings to the others by the heat flux, and we gave that sum's delta function a Gaussian's standard deviation of 0.39 meV, which is four spacings of the lower half of the modes. The modes have Bose–Einstein statistics, and the structure is frozen at every temperature. Anharmonicity, the long free paths of sound waves, any electrons' heat and a film's interfaces are left out.", "known_error": "It usually reads low, and it failed its check on changes. For about 35 chalcogenide glasses and films at room temperature, it gave a median of about 0.75 of the measured value, and 0.6 to 1.15 for eight in ten. Most bulk selenides read about 0.7, as did Ge₂Sb₂Te₅, the best-measured film, while one laboratory's films and two Te-rich glasses mostly read high. It followed the changes among bulk Ge–Ga–Se glasses, but among like tellurides it did worse than assuming none. Other temperatures are unchecked, and many such glasses soften or crystallise below 600 K.", "at_300_k_w_per_m_k": 0.166, "along_x_y_and_z_at_300_k_w_per_m_k": [0.156, 0.169, 0.172], "by_temperature_w_per_m_k": {"100 K": 0.149, "150 K": 0.159, "200 K": 0.163, "250 K": 0.165, "300 K": 0.166, "400 K": 0.167, "500 K": 0.167, "600 K": 0.168}}, "dielectric_response": {"method": "Perturbation theory in r²SCAN+rVV10 by our DFT code, on one shifted k-point, with the ions' part from the harmonic modes at Γ. One soft mode can dominate that part in a cell.", "known_error": "These weren't checked against measurements, and defect levels in a quenched cell's gap can inflate them. In 99 chalcogenide cells the electronic constant was a median 6% above that of a method in VASP, and the static one 9%. In this cell, the program warned that the k-points may be too few for this response.", "electronic_dielectric_constant": 11.9, "static_dielectric_constant": 20.9, "mean_born_charges_e": {"Ge": 1.8, "Sb": 1.8, "Se": -2.03}}, "run_times": ["r²SCAN+rVV10 relaxation, perturbation theory with a field and Allen–Feldman sums in our DFT code (100 atoms): 976 s on 16 vCPUs (AMD EPYC)."]}